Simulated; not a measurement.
{"material": "P6₃/mmc Sr(10-11) on Pmmn Cu₃Sn(001)", "family": "joints between two conductors", "design": {"substrate": "Cu3Sn", "film": "Sr", "fit": 1}, "method": "One abrupt interface between two stoichiometric slabs in vacuum, at 0 K, with the film strained to the substrate. Indices are on the axes of each space group's standard setting. Each crystal was relaxed beforehand in r²SCAN+rVV10 in VASP. The learned potential PET-MAD ranked its faces and endings, and with D3 chose the arrangement, and but for magnetic metals and some other magnets set the film's thinning and inner displacements and each slab's far face, which DFT holds as they are. r²SCAN+rVV10 in our DFT code (PAW, 480 eV, dipole correction) relaxed up to 6 Å on each side of the interface, and the same atoms of each slab alone, for up to three pairs of endings. The values are those of the pair with the highest work of separation less the cost of its two cuts, which is the potential's less what the bare slabs gain in DFT.", "check_against_measurements": {"summary": "The works were compared with published values for 30 pairs. The 6 pairs of solid elements, whose values rest on estimated surface energies, were 0.27 J/m² off (root mean square), but the 24 of a metal on a carbide, nitride or boride, mostly measured as liquid drops and then raised by 28% (the median by which the solid metals' calculated surface energies exceed their liquids' measured surface tensions), were 1.3 J/m² too high on average, and their differences hardly beat predicting none (1.15 against 1.26 J/m²). The work functions of 41 faces, nearly all of elements, were 0.31 eV off, and 0.11 eV too low on average. Works between other compounds, and the distance, are unchecked. About a fifth of the library was added after this comparison: most of its magnets, ordered alloys and semimetals, every crystal of over 24 atoms, and those with Pr, Nd or a noble gas.", "properties": {"work of separation": {"bar": "missed, with an error in a change of 1.18 J/m², against a bar of 0.45 and 1.44 for predicting no change", "least_change_taken_as_resolved": "1.45 J/m²"}, "contact potential": {"bar": "missed, with an error in a change of 0.41 eV, against a bar of 0.30 and 0.82 for predicting no change", "least_change_taken_as_resolved": "0.45 eV"}}}, "warnings": ["Nothing tests how far the two crystals would react in time, or whether this interface could be grown. Other faces, endings or oxygen contents can give very different values."], "caution": "Some of these results are doubtful; see the notes after them.", "substrate": {"formula": "Cu3Sn", "space_group": "Pmmn", "lattice_lengths_A": [4.282, 5.459, 4.757], "face": "(001)", "cells_in_the_ending": 1, "outer_planes_before_relaxing": "CuSn, Cu₂ at 0.9 Å, Cu₂ at 2.4 Å", "on_the_relaxed_bare_face": "each element's outermost atom lies at a depth of 0.0 Å for Sn and 0.5 Å for Cu", "bare_work_function_eV": 4.64}, "film": {"formula": "Sr", "space_group": "P6_3/mmc", "lattice_lengths_A": [4.275, 4.275, 7.102], "face": "(10-11)", "cells_in_the_ending": 1, "outer_planes_before_relaxing": "Sr, Sr at 0.5 Å", "note": "The lattice lengths are the unstrained crystal's, and the bare levels the strained film's.", "bare_work_function_eV": 2.59}, "fit": "2 cells of Sr(10-11) on 3 of Cu₃Sn(001), with [1-210] along [100], in 70.1 Å² and 88 atoms; the film is strained by +2.2% and +0.1% in the plane and −1.0% along its normal", "values": {"work_of_separation_J_per_m2": 1.87, "shortest_distance_across_A": 3.03, "contact_potential_eV": -2.05}, "standard_errors": {}, "definitions": {"work_of_separation_J_per_m2": "The energy to part the interface into two relaxed slabs, with the film still strained.", "shortest_distance_across_A": "The shortest distance between an atom of the substrate and one of the film.", "contact_potential_eV": "The film's work function less the substrate's, on the bare faces that join."}, "search": ["the learned potential PET-MAD, with D3's dispersion, relaxed 32 placings, and has a work of separation of 1.86 J/m² for this one", "Cu₃Sn ends, before relaxing and in one cell of its face, in CuSn, Cu₂ at 0.9 Å, Cu₂ at 2.4 Å", "Sr ends, before relaxing and in one cell of its face, in Sr, Sr at 0.5 Å"], "other_endings": [], "bonding": "shortest distance across 3.03 Å (Sr–Cu, the film's atom first); contacts within 1.17 times their covalent radii and 0.7 Å of both atoms' shortest: Sr–Cu 18.5 per nm² at 3.03–3.82 Å, Sr–Sn 12.8 per nm² at 3.21–3.77 Å", "structure": {"cell_A": [[4.282, 0.0, 0.0], [0.0, 16.378, 0.0], [0.0, 0.0, 38.4]], "symbols": "Sn Cu Cu Cu Cu Cu Cu Sn Sn Cu Cu Cu Cu Cu Cu Sn Sn Cu Cu Cu Cu Cu Cu Sn Sn Cu Cu Cu Cu Cu Cu Sn Sn Cu Cu Cu Cu Cu Cu Sn Sn Cu Cu Cu Cu Cu Cu Sn Sn Cu Cu Cu Cu Cu Cu Sn Sn Cu Cu Cu Cu Cu Cu Sn Sn Cu Cu Cu Cu Cu Cu Sn Sr Sr Sr Sr Sr Sr Sr Sr Sr Sr Sr Sr Sr Sr Sr Sr", "substrate_atoms": 72, "positions_from_the_learned_potential_A": [[2.14, 0.0, 6.74], [2.14, 2.73, 7.14], [4.28, 4.07, 7.66], [0.0, 1.39, 7.66], [2.14, 4.15, 9.18], [2.14, 1.31, 9.18], [4.28, 0.0, 9.8], [0.0, 2.73, 10.04], [2.14, 0.0, 11.54], [2.14, 2.73, 11.73], [0.0, 4.08, 12.42], [0.0, 1.38, 12.42], [2.14, 4.11, 13.9], [2.14, 1.35, 13.9], [0.0, 0.01, 14.58], [0.0, 2.72, 14.78], [2.15, 0.03, 16.31], [2.15, 2.71, 16.55], [0.01, 4.03, 17.14], [0.01, 1.41, 17.22], [2.18, 4.18, 18.7], [2.17, 1.27, 18.77], [0.02, 16.35, 19.33], [0.06, 2.84, 19.6], [2.14, 5.46, 6.74], [2.14, 8.19, 7.14], [4.28, 9.53, 7.66], [0.0, 6.85, 7.66], [2.14, 9.61, 9.18], [2.14, 6.77, 9.18], [4.28, 5.46, 9.8], [0.0, 8.19, 10.04], [2.14, 5.46, 11.54], [2.14, 8.19, 11.73], [0.0, 9.54, 12.42], [0.0, 6.84, 12.42], [2.14, 9.57, 13.9], [2.14, 6.81, 13.9], [0.0, 5.44, 14.58], [4.28, 8.18, 14.69], [2.15, 5.44, 16.29], [2.14, 8.18, 16.29], [4.27, 9.4, 17.07], [4.28, 6.91, 17.09], [2.1, 9.46, 18.53], [2.14, 6.92, 18.52], [0.01, 5.55, 19.13], [4.24, 8.26, 19.77], [2.14, 10.92, 6.74], [2.14, 13.65, 7.14], [4.28, 14.99, 7.66], [0.0, 12.31, 7.66], [2.14, 15.07, 9.18], [2.14, 12.23, 9.18], [4.28, 10.92, 9.8], [0.0, 13.65, 10.04], [2.14, 10.92, 11.54], [2.14, 13.65, 11.73], [0.0, 15.0, 12.42], [0.0, 12.3, 12.42], [2.14, 15.03, 13.9], [2.14, 12.27, 13.9], [0.0, 10.93, 14.59], [4.28, 13.67, 14.73], [2.14, 10.92, 16.29], [2.14, 13.68, 16.38], [0.0, 14.98, 17.18], [4.28, 12.41, 17.07], [2.14, 15.01, 18.6], [2.1, 12.31, 18.56], [4.2, 10.87, 19.01], [4.25, 13.49, 19.63], [2.87, 0.07, 31.66], [0.73, 3.88, 31.22], [0.73, 14.6, 28.5], [2.87, 2.04, 28.01], [2.89, 12.65, 25.16], [0.31, 0.13, 24.96], [2.28, 2.27, 21.98], [2.11, 14.93, 21.64], [0.73, 8.26, 31.66], [2.87, 12.07, 31.22], [2.87, 6.42, 28.5], [0.73, 10.23, 28.01], [0.63, 4.51, 25.17], [3.75, 8.46, 24.51], [1.94, 10.76, 21.35], [2.12, 6.12, 21.44]], "relaxed_positions_A": [[2.14, 0.0, 6.74], [2.14, 2.73, 7.14], [4.28, 4.07, 7.66], [0.0, 1.39, 7.66], [2.14, 4.15, 9.18], [2.14, 1.31, 9.18], [4.28, 0.0, 9.8], [0.0, 2.73, 10.04], [2.14, 0.0, 11.54], [2.14, 2.73, 11.73], [0.0, 4.08, 12.42], [0.0, 1.38, 12.42], [2.14, 4.11, 13.9], [2.14, 1.35, 13.9], [0.0, 0.01, 14.55], [0.0, 2.71, 14.83], [2.15, 0.04, 16.32], [2.15, 2.7, 16.62], [0.01, 4.01, 17.19], [0.01, 1.41, 17.29], [2.18, 4.19, 18.74], [2.17, 1.26, 18.83], [0.01, 16.34, 19.37], [0.07, 2.85, 19.65], [2.14, 5.46, 6.74], [2.14, 8.19, 7.14], [4.28, 9.53, 7.66], [0.0, 6.85, 7.66], [2.14, 9.61, 9.18], [2.14, 6.77, 9.18], [4.28, 5.46, 9.8], [0.0, 8.19, 10.04], [2.14, 5.46, 11.54], [2.14, 8.19, 11.73], [0.0, 9.54, 12.42], [0.0, 6.84, 12.42], [2.14, 9.57, 13.9], [2.14, 6.81, 13.9], [0.0, 5.44, 14.56], [4.28, 8.18, 14.71], [2.15, 5.41, 16.31], [2.13, 8.17, 16.31], [4.26, 9.39, 17.08], [4.28, 6.9, 17.09], [2.1, 9.46, 18.54], [2.13, 6.92, 18.54], [0.0, 5.56, 19.12], [4.24, 8.26, 19.76], [2.14, 10.92, 6.74], [2.14, 13.65, 7.14], [4.28, 14.99, 7.66], [0.0, 12.31, 7.66], [2.14, 15.07, 9.18], [2.14, 12.23, 9.18], [4.28, 10.92, 9.8], [0.0, 13.65, 10.04], [2.14, 10.92, 11.54], [2.14, 13.65, 11.73], [0.0, 15.0, 12.42], [0.0, 12.3, 12.42], [2.14, 15.03, 13.9], [2.14, 12.27, 13.9], [-0.0, 10.93, 14.57], [4.28, 13.67, 14.77], [2.13, 10.93, 16.32], [2.14, 13.7, 16.41], [0.0, 14.99, 17.23], [4.27, 12.43, 17.11], [2.14, 15.02, 18.65], [2.11, 12.33, 18.59], [4.22, 10.87, 18.98], [4.25, 13.47, 19.68], [2.84, 0.06, 31.75], [0.7, 3.88, 31.3], [0.7, 14.6, 28.59], [2.84, 2.04, 28.09], [2.84, 12.61, 25.24], [0.31, 0.13, 25.05], [2.29, 2.28, 22.04], [2.11, 14.91, 21.69], [0.7, 8.25, 31.75], [2.84, 12.07, 31.3], [2.84, 6.41, 28.59], [0.7, 10.23, 28.09], [0.63, 4.48, 25.25], [3.84, 8.45, 24.59], [1.97, 10.74, 21.35], [2.09, 6.15, 21.47]], "largest_force_eV_per_A": 0.026}, "notes_on_the_results": {"warnings": ["The joined cell has rearranged, moving an atom of Sr in Sr by 1.5 Å, and another search could end elsewhere.", "In the joined cell, through much of the slab of Sr, some distances between neighbours have changed by about 0.6 Å beyond any strain, so it may no longer have the structure that is named."]}, "run_times": ["structure search with the learned potential PET-MAD and D3 (88 atoms): 127 s on 16 vCPUs (AMD EPYC).", "r²SCAN+rVV10 relaxation of a slab in our DFT code, 3 runs (16 to 88 atoms): 25 to 344 s each on 16 vCPUs (AMD EPYC, Intel Xeon).", "r²SCAN+rVV10 single point of a slab in our DFT code, 3 runs (16 to 88 atoms): 13 to 163 s each on 16 vCPUs (AMD EPYC)."]}